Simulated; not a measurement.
{"material": "Er on CdTe(110)", "family": "semiconductors under one contact", "design": {"semiconductor": "CdTe", "face": "(110)", "contact": "Er"}, "name": "Er on CdTe(110)", "semiconductor": "CdTe", "semiconductor_face": "(110)", "contact": "Er", "contact_structure": "hcp", "contact_space_group": "P6_3/mmc", "spin": "none, so any magnetic order is left out", "terminating_element": null, "segregated_element": null, "method": "Periodic cells of alternating semiconductor and contact, each with two interfaces and its own orientation of the contact, which takes the strain. The learned potential PET-MAD chose each cell's endings and arrangement. Our DFT code then relaxed all but the semiconductor's middle in r²SCAN (PAW, 480 eV). A barrier joins r²SCAN's Fermi level to the bulk's HSE06 band edges through the electrostatic potential in that middle, with spin–orbit coupling in the valence edge. It and the interface energy are means of the cell's two interfaces. The interface energy is against the bulk semiconductor and the strained contact, whose strain energy is the learned potential's, at the chemical potentials given, which are in the middle of any range that is left free, and against the pure element for any added atoms. That with no reservoir has each cell at the potentials that favour it least, of those that the two crystals allow. A relaxation has settled once its forces are under 0.12 eV/Å and the next step promises under 0.03 eV, or once they are under 0.35 eV/Å and two steps have gained under 0.03 eV.", "check_against_measurements": {"summary": "The calculated electron barriers were compared with 84 published values, for cleanly laid metals and a few silicides on 16 semiconductors, and their difference between two semiconductors under one contact was 0.42 eV off (root mean square), or 0.38 eV without two partly finished cases. Diamond, SiC, GaN and ZnO were then set aside, as their barriers had been 0.6 to 1.2 eV off in separate checks of changing the contact, and on the other eleven it was 0.30 eV off, against 0.58 eV for predicting none, with barriers that were 0.16 eV too low on average, and nearly 0.4 eV on ZnS, ZnTe and CdTe. The difference between two contacts on one III–V crystal was worse than predicting none, and so was that between two nitrides or other such compounds on Si or Ge. On Ge, counting a later comparison, six of the seven contacts that were calculated under 0.35 eV measure 0.49 to 0.60. The ordered alloys, InAs, GaSb, AlSb, AlP, BP, BAs, BeTe, CdSe, the polar faces of CdS, compound contacts on any of these but Si and Ge, hole barriers, interface energies and the effect of changing the face are unchecked.", "properties": {"electron barrier": {"bar": "missed, with an error in a change of 0.42 eV, against a bar of 0.40 and 1.50 for predicting no change, once two partly finished cases are counted", "least_change_taken_as_resolved": "0.45 eV"}}, "failed": {"a barrier's change between two contacts on one III–V crystal": "an error in a change of 0.22 eV, against a bar of 0.40 and 0.17 for predicting no change", "a barrier's change between two nitrides or other such compounds on Si or Ge": "an error in a change of 0.36 eV, against a bar of 0.40 and 0.26 for predicting no change"}}, "known_limit": "Where our DFT code holds a lanthanide's 4f shell in the core, it uses pslibrary's PAW files with an added f projector. That projector was set by agreement with VASP, so a repeat in VASP isn't wholly independent.", "notes": ["the 4f electrons of Er are held in the core, as for a trivalent atom", "every interface is clean and at 0 K; the search lets the outer 3 to 4 Å of each crystal mix, which for a reactive metal can take up most or all of the contact, as that may be only 11 Å thick", "the search is short and can miss the lowest arrangement, and the barriers have no image lowering or band bending", "the k-mesh is shifted to leave out the zone's centre, so states at a band's very edge aren't sampled; a negative barrier means that the Fermi level lies in the band, and its size is rough", "VASP supplied the band edges' small steps from the k-mesh to the true extrema, and the spin–orbit shift", "the learned potential was given Y in place of Er"], "caution": "Some of these results are doubtful; see the notes after them.", "electron_barrier_eV": -0.13, "hole_barrier_eV": 1.38, "hse06_band_gap_eV": 1.24, "interface_energy_J_per_m2": -2.09, "interface_energy_with_no_reservoir_J_per_m2": -1.7, "values_are": "means over the cells", "cells_without_a_result": 0, "barrier_standard_error_eV": 0.1, "barrier_standard_error_is": "from the 0.14 eV by which such a contact's cells usually scatter", "chemical_potentials_against_the_elements_eV": {"Cd": -0.57, "Te": -0.57, "Er": 0.0}, "cells": [{"contact_face": "(10-10)", "contact_strains_percent": [5.7, -3.2], "area_angstrom2": 60.9, "formula": "Cd23Er26Te30", "electron_barrier_eV": -0.09, "hole_barrier_eV": 1.34, "interface_energy_J_per_m2": -2.27, "rough_electron_barriers_at_the_semiconductors_upper_and_lower_faces_from_the_field_in_its_middle_eV": [-0.18, 0.0], "depth_of_the_deepest_atom_whose_bonding_differs_from_the_bulks_angstrom": 4.7, "k_mesh": [4, 4, 1], "largest_force_eV_per_angstrom": 0.076, "relaxation_settled": true, "thickest_mixed_layer_angstrom": 6.2, "contact_atoms": 26, "contact_atoms_over_3.6_angstrom_from_the_semiconductors": 3, "structure_from_the_learned_potential": {"lattice_angstrom": [[0.0, 6.561, 0.0], [-9.278, 0.0, 0.0], [2.382, -1.378, 42.283]], "species": ["Er", "Er", "Er", "Te", "Te", "Te", "Er", "Te", "Er", "Er", "Te", "Te", "Er", "Cd", "Er", "Cd", "Te", "Te", "Cd", "Cd", "Te", "Te", "Cd", "Cd", "Te", "Te", "Cd", "Cd", "Te", "Te", "Cd", "Cd", "Te", "Te", "Cd", "Cd", "Te", "Te", "Cd", "Cd", "Te", "Te", "Cd", "Cd", "Te", "Te", "Cd", "Cd", "Cd", "Cd", "Te", "Te", "Te", "Te", "Er", "Er", "Te", "Te", "Cd", "Er", "Te", "Cd", "Er", "Te", "Er", "Er", "Cd", "Er", "Er", "Er", "Er", "Er", "Er", "Er", "Er", "Er", "Er", "Er", "Er"], "cartesian_positions_angstrom": [[-1.842, 2.554, -19.51], [-4.309, 4.161, -18.302], [-7.177, 2.322, -17.846], [-0.648, 0.802, -17.211], [-3.622, 4.148, -15.369], [-6.339, 0.92, -15.053], [-9.231, 0.335, -14.353], [-9.405, 3.387, -13.648], [-6.574, 4.194, -14.588], [-2.901, 4.278, -12.365], [-2.756, 0.765, -13.267], [-8.048, 6.132, -11.743], [-5.516, 1.203, -11.827], [-5.734, 4.376, -11.494], [-0.68, 1.761, -10.946], [-1.005, 5.1, -9.848], [-7.29, 2.666, -9.707], [-3.424, 2.352, -9.79], [-3.911, 5.88, -9.75], [-0.548, 7.539, -7.968], [-4.563, 5.076, -7.019], [-0.009, 4.781, -6.884], [-2.423, 3.237, -6.955], [-6.808, 3.33, -6.94], [-2.32, 1.64, -4.639], [-6.959, 1.64, -4.639], [0.0, 0.0, -4.639], [-4.639, 0.0, -4.639], [0.0, 4.92, -2.32], [-4.639, 4.92, -2.32], [-6.959, 3.28, -2.32], [-2.32, 3.28, -2.32], [-6.959, 1.64, 0.0], [-2.32, 1.64, 0.0], [-4.639, 0.0, 0.0], [0.0, 0.0, 0.0], [-4.639, 4.92, 2.32], [0.0, 4.92, 2.32], [-2.32, 3.28, 2.32], [-6.959, 3.28, 2.32], [-2.32, 1.64, 4.639], [-6.959, 1.64, 4.639], [0.0, 0.0, 4.639], [-4.639, 0.0, 4.639], [0.029, 4.901, 6.911], [-4.651, 4.903, 6.98], [-6.95, 3.23, 6.988], [-2.302, 3.336, 6.877], [-4.584, 0.135, 9.127], [-0.075, 6.635, 9.11], [-6.99, 1.597, 9.451], [-2.303, 1.813, 9.271], [-8.997, 4.569, 11.128], [-4.094, 5.769, 11.818], [-7.01, 0.123, 12.15], [-2.379, 3.301, 11.966], [-5.302, 2.47, 13.106], [-0.393, 1.248, 13.626], [-8.169, 3.897, 13.869], [-3.37, 0.701, 14.673], [-2.22, 4.388, 14.857], [-6.277, 2.804, 15.849], [0.316, 6.01, 16.094], [-5.858, -0.633, 15.835], [-9.637, 2.736, 16.604], [-3.624, 4.378, 17.576], [-2.136, 0.742, 17.899], [-5.14, 1.2, 18.204], [-0.783, 4.94, 19.428], [-6.923, 4.286, 18.493], [-5.703, 2.481, 21.522], [-2.28, 5.901, 22.44], [-8.316, 1.097, 19.623], [-8.235, 4.46, 22.347], [-5.115, -0.804, 20.86], [-2.487, 2.31, 20.583], [-7.744, 2.689, 25.697], [-4.916, 4.322, 24.467], [-1.258, -0.495, 25.82]]}, "structure_relaxed_in_r2scan": {"lattice_angstrom": [[0.0, 6.561, 0.0], [-9.278, 0.0, 0.0], [2.509, -1.42, 41.948]], "species": ["Er", "Er", "Er", "Te", "Te", "Te", "Er", "Te", "Er", "Er", "Te", "Te", "Er", "Cd", "Er", "Cd", "Te", "Te", "Cd", "Cd", "Te", "Te", "Cd", "Cd", "Te", "Te", "Cd", "Cd", "Te", "Te", "Cd", "Cd", "Te", "Te", "Cd", "Cd", "Te", "Te", "Cd", "Cd", "Te", "Te", "Cd", "Cd", "Te", "Te", "Cd", "Cd", "Cd", "Cd", "Te", "Te", "Te", "Te", "Er", "Er", "Te", "Te", "Cd", "Er", "Te", "Cd", "Er", "Te", "Er", "Er", "Cd", "Er", "Er", "Er", "Er", "Er", "Er", "Er", "Er", "Er", "Er", "Er", "Er"], "cartesian_positions_angstrom": [[-1.968, 2.364, -19.276], [-4.434, 4.231, -18.246], [-7.111, 2.314, -17.711], [-0.691, 0.74, -17.1], [-3.667, 4.128, -15.352], [-6.386, 0.958, -14.92], [-9.27, 0.344, -14.289], [-9.398, 3.3, -13.569], [-6.631, 4.211, -14.618], [-2.911, 4.229, -12.422], [-2.814, 0.677, -13.254], [-8.139, 6.127, -11.675], [-5.608, 1.166, -11.838], [-5.768, 4.339, -11.505], [-0.779, 1.805, -10.886], [-1.037, 4.964, -9.932], [-7.36, 2.608, -9.686], [-3.578, 2.37, -9.911], [-3.832, 5.852, -9.802], [-0.687, 7.398, -7.993], [-4.427, 5.013, -7.004], [0.101, 4.84, -6.877], [-2.232, 3.146, -7.102], [-6.707, 3.351, -6.98], [-2.32, 1.64, -4.639], [-6.959, 1.64, -4.639], [0.0, 0.0, -4.639], [-4.639, 0.0, -4.639], [0.0, 4.92, -2.32], [-4.639, 4.92, -2.32], [-6.959, 3.28, -2.32], [-2.32, 3.28, -2.32], [-6.959, 1.64, 0.0], [-2.32, 1.64, 0.0], [-4.639, 0.0, 0.0], [0.0, 0.0, 0.0], [-4.639, 4.92, 2.32], [0.0, 4.92, 2.32], [-2.32, 3.28, 2.32], [-6.959, 3.28, 2.32], [-2.32, 1.64, 4.639], [-6.959, 1.64, 4.639], [0.0, 0.0, 4.639], [-4.639, 0.0, 4.639], [0.021, 4.914, 6.92], [-4.672, 4.907, 6.984], [-6.974, 3.207, 7.049], [-2.312, 3.338, 6.921], [-4.619, 0.115, 9.188], [-0.103, 6.64, 9.167], [-7.014, 1.593, 9.503], [-2.342, 1.824, 9.313], [-9.035, 4.623, 11.183], [-4.104, 5.73, 11.837], [-6.991, 0.067, 12.268], [-2.359, 3.32, 12.022], [-5.328, 2.438, 13.123], [-0.432, 1.294, 13.657], [-8.136, 3.939, 13.984], [-3.397, 0.738, 14.766], [-2.222, 4.446, 14.874], [-6.18, 2.709, 15.902], [0.356, 6.108, 16.128], [-5.855, -0.636, 15.845], [-9.639, 2.846, 16.665], [-3.592, 4.37, 17.578], [-2.143, 0.758, 17.9], [-5.149, 1.147, 18.233], [-0.666, 5.011, 19.311], [-6.894, 4.227, 18.439], [-5.743, 2.355, 21.461], [-2.236, 5.938, 22.171], [-8.452, 1.356, 19.529], [-8.317, 4.232, 22.207], [-5.198, -0.947, 20.807], [-2.541, 2.476, 20.462], [-7.618, 2.564, 25.502], [-4.887, 4.25, 24.184], [-1.214, -0.587, 25.52]]}}, {"contact_face": "(0001)", "contact_strains_percent": [5.7, -2.9], "area_angstrom2": 91.3, "formula": "Cd36Er41Te41", "electron_barrier_eV": -0.18, "hole_barrier_eV": 1.42, "interface_energy_J_per_m2": -1.91, "depth_of_the_deepest_atom_whose_bonding_differs_from_the_bulks_angstrom": 4.6, "k_mesh": [4, 2, 1], "largest_force_eV_per_angstrom": 0.098, "relaxation_settled": true, "thickest_mixed_layer_angstrom": 5.9, "contact_atoms": 41, "contact_atoms_over_3.6_angstrom_from_the_semiconductors": 8, "structure_from_the_learned_potential": {"lattice_angstrom": [[0.0, 6.561, 0.0], [-13.917, 0.0, 0.0], [-0.57, -1.748, 42.763]], "species": ["Er", "Er", "Er", "Er", "Er", "Er", "Er", "Er", "Te", "Te", "Cd", "Cd", "Cd", "Er", "Er", "Er", "Er", "Te", "Te", "Er", "Te", "Te", "Cd", "Te", "Er", "Er", "Er", "Te", "Cd", "Te", "Cd", "Te", "Te", "Cd", "Cd", "Te", "Te", "Te", "Cd", "Cd", "Cd", "Te", "Te", "Te", "Cd", "Cd", "Cd", "Te", "Te", "Te", "Cd", "Cd", "Cd", "Te", "Te", "Te", "Cd", "Cd", "Cd", "Te", "Te", "Te", "Cd", "Cd", "Cd", "Te", "Te", "Te", "Cd", "Cd", "Cd", "Te", "Te", "Te", "Cd", "Cd", "Cd", "Te", "Te", "Cd", "Cd", "Er", "Cd", "Er", "Te", "Te", "Te", "Er", "Cd", "Er", "Cd", "Te", "Er", "Er", "Er", "Er", "Te", "Te", "Er", "Te", "Cd", "Cd", "Er", "Er", "Er", "Er", "Er", "Er", "Er", "Er", "Er", "Er", "Er", "Er", "Er", "Er", "Er", "Er"], "cartesian_positions_angstrom": [[-1.7, 5.36, -19.427], [-8.602, 5.201, -19.478], [-5.185, 5.434, -19.318], [-12.029, 5.331, -19.302], [-0.07, 2.047, -19.244], [-10.567, 1.979, -19.255], [-3.534, 2.184, -19.078], [-7.035, 1.983, -18.999], [-1.799, 0.618, -16.885], [-12.41, 3.433, -16.895], [-6.988, 5.894, -16.871], [-9.692, 0.039, -16.897], [-5.083, 3.733, -16.751], [-1.632, 3.832, -16.184], [-9.246, 3.331, -16.196], [-12.688, 0.407, -16.012], [-4.648, 0.788, -15.499], [-10.579, 1.496, -14.081], [-7.004, 2.693, -13.975], [-7.874, 6.166, -13.926], [-0.092, 5.239, -13.876], [-2.926, 2.607, -13.782], [-13.637, 2.463, -13.023], [-5.02, 6.051, -12.55], [-2.041, 0.251, -12.061], [-4.994, 2.9, -11.643], [-9.104, 2.439, -11.566], [-9.504, 5.385, -11.541], [-13.138, 0.673, -10.864], [-2.486, 2.568, -9.894], [-0.785, 5.199, -9.7], [-6.873, 1.87, -9.496], [-11.16, 2.019, -9.375], [-3.538, 6.13, -9.372], [-9.137, 0.037, -8.982], [-0.058, 4.853, -6.956], [-9.224, 4.872, -6.867], [-4.659, 4.992, -6.998], [-11.633, 3.34, -6.868], [-6.882, 3.255, -6.955], [-2.419, 3.215, -6.955], [-11.598, 1.64, -4.639], [-6.959, 1.64, -4.639], [-2.32, 1.64, -4.639], [-9.278, 0.0, -4.639], [-4.639, 0.0, -4.639], [0.0, 0.0, -4.639], [-9.278, 4.92, -2.32], [-4.639, 4.92, -2.32], [0.0, 4.92, -2.32], [-6.959, 3.28, -2.32], [-2.32, 3.28, -2.32], [-11.598, 3.28, -2.32], [-6.959, 1.64, 0.0], [-2.32, 1.64, 0.0], [-11.598, 1.64, 0.0], [-4.639, 0.0, 0.0], [0.0, 0.0, 0.0], [-9.278, 0.0, 0.0], [-4.639, 4.92, 2.32], [0.0, 4.92, 2.32], [-9.278, 4.92, 2.32], [-2.32, 3.28, 2.32], [-11.598, 3.28, 2.32], [-6.959, 3.28, 2.32], [-2.32, 1.64, 4.639], [-11.598, 1.64, 4.639], [-6.959, 1.64, 4.639], [0.0, 0.0, 4.639], [-9.278, 0.0, 4.639], [-4.639, 0.0, 4.639], [0.234, 5.072, 7.102], [-9.472, 4.962, 7.081], [-4.652, 4.878, 6.971], [-11.518, 2.829, 7.181], [-7.16, 3.36, 6.878], [-2.086, 3.559, 6.673], [-6.871, 1.348, 8.936], [-2.081, 1.785, 8.905], [-9.798, 0.741, 8.977], [-12.428, 1.801, 9.671], [-4.688, 3.249, 9.555], [-3.575, 6.073, 9.667], [-11.97, 4.941, 9.632], [-0.784, 5.06, 11.42], [-6.542, 4.87, 11.506], [-10.106, 3.376, 11.826], [-1.057, 2.03, 11.727], [-9.72, 6.431, 11.767], [-7.371, 1.842, 11.927], [-12.383, 0.456, 12.133], [-4.128, 1.926, 12.35], [-3.704, 5.174, 12.697], [-8.167, 5.083, 14.087], [-0.077, 5.234, 14.364], [-10.739, 1.807, 14.427], [0.061, 1.962, 14.862], [-7.679, 2.2, 15.058], [-2.956, 1.894, 15.116], [-11.016, 5.044, 15.323], [-5.493, 6.209, 15.328], [-2.808, 5.21, 15.638], [-5.736, 3.62, 17.247], [-12.753, 3.507, 17.546], [-9.304, 3.498, 17.571], [-0.714, 0.292, 17.693], [-7.567, 0.303, 17.621], [-11.093, 0.285, 17.855], [-2.326, 3.542, 18.116], [-4.113, 0.35, 18.066], [-5.886, 1.602, 20.676], [-4.08, 4.8, 20.732], [-9.284, 1.395, 20.57], [-7.485, 4.808, 20.454], [-12.814, 1.523, 20.598], [-10.97, 4.688, 20.512], [-2.342, 1.401, 20.758], [-0.485, 4.801, 20.632]]}, "structure_relaxed_in_r2scan": {"lattice_angstrom": [[0.0, 6.561, 0.0], [-13.917, 0.0, 0.0], [-0.545, -1.782, 42.255]], "species": ["Er", "Er", "Er", "Er", "Er", "Er", "Er", "Er", "Te", "Te", "Cd", "Cd", "Cd", "Er", "Er", "Er", "Er", "Te", "Te", "Er", "Te", "Te", "Cd", "Te", "Er", "Er", "Er", "Te", "Cd", "Te", "Cd", "Te", "Te", "Cd", "Cd", "Te", "Te", "Te", "Cd", "Cd", "Cd", "Te", "Te", "Te", "Cd", "Cd", "Cd", "Te", "Te", "Te", "Cd", "Cd", "Cd", "Te", "Te", "Te", "Cd", "Cd", "Cd", "Te", "Te", "Te", "Cd", "Cd", "Cd", "Te", "Te", "Te", "Cd", "Cd", "Cd", "Te", "Te", "Te", "Cd", "Cd", "Cd", "Te", "Te", "Cd", "Cd", "Er", "Cd", "Er", "Te", "Te", "Te", "Er", "Cd", "Er", "Cd", "Te", "Er", "Er", "Er", "Er", "Te", "Te", "Er", "Te", "Cd", "Cd", "Er", "Er", "Er", "Er", "Er", "Er", "Er", "Er", "Er", "Er", "Er", "Er", "Er", "Er", "Er", "Er"], "cartesian_positions_angstrom": [[-1.632, 5.31, -19.201], [-8.516, 5.216, -19.373], [-5.14, 5.463, -19.015], [-11.945, 5.385, -19.102], [-0.015, 1.997, -19.098], [-10.472, 2.019, -19.195], [-3.47, 2.205, -18.995], [-6.988, 2.045, -18.648], [-1.818, 0.677, -16.816], [-12.328, 3.394, -16.869], [-7.002, 5.608, -16.674], [-9.617, 0.17, -16.845], [-4.713, 3.777, -16.555], [-1.351, 3.664, -15.929], [-9.339, 3.486, -16.092], [-12.795, 0.461, -15.884], [-4.643, 0.694, -15.526], [-10.551, 1.488, -14.078], [-7.043, 2.74, -13.847], [-7.875, 6.31, -13.866], [-0.043, 5.28, -13.703], [-3.076, 2.607, -13.714], [-13.832, 2.211, -13.559], [-5.077, 6.072, -12.64], [-2.116, 0.235, -12.034], [-4.95, 3.18, -11.53], [-9.183, 2.453, -11.529], [-9.47, 5.344, -11.551], [-13.45, 1.37, -10.933], [-2.822, 2.043, -9.631], [-0.547, 5.501, -9.738], [-6.941, 1.882, -9.554], [-11.199, 1.983, -9.335], [-3.51, 5.566, -9.616], [-9.165, 0.001, -9.018], [-0.067, 4.857, -6.949], [-9.194, 4.87, -6.854], [-4.652, 4.988, -7.001], [-11.619, 3.366, -6.887], [-6.849, 3.22, -7.027], [-2.426, 3.217, -6.977], [-11.598, 1.64, -4.639], [-6.959, 1.64, -4.639], [-2.32, 1.64, -4.639], [-9.278, 0.0, -4.639], [-4.639, 0.0, -4.639], [0.0, 0.0, -4.639], [-9.278, 4.92, -2.32], [-4.639, 4.92, -2.32], [0.0, 4.92, -2.32], [-6.959, 3.28, -2.32], [-2.32, 3.28, -2.32], [-11.598, 3.28, -2.32], [-6.959, 1.64, 0.0], [-2.32, 1.64, 0.0], [-11.598, 1.64, 0.0], [-4.639, 0.0, 0.0], [0.0, 0.0, 0.0], [-9.278, 0.0, 0.0], [-4.639, 4.92, 2.32], [0.0, 4.92, 2.32], [-9.278, 4.92, 2.32], [-2.32, 3.28, 2.32], [-11.598, 3.28, 2.32], [-6.959, 3.28, 2.32], [-2.32, 1.64, 4.639], [-11.598, 1.64, 4.639], [-6.959, 1.64, 4.639], [0.0, 0.0, 4.639], [-9.278, 0.0, 4.639], [-4.639, 0.0, 4.639], [0.264, 5.118, 7.119], [-9.404, 4.958, 7.029], [-4.583, 4.855, 6.96], [-11.514, 2.867, 7.233], [-7.101, 3.377, 6.9], [-2.005, 3.556, 6.7], [-6.76, 1.365, 8.904], [-2.078, 1.814, 8.954], [-9.728, 0.546, 9.099], [-12.55, 1.667, 9.575], [-4.633, 3.285, 9.599], [-3.619, 6.124, 9.642], [-12.038, 4.806, 9.814], [-0.777, 4.942, 11.461], [-6.544, 4.876, 11.558], [-10.085, 3.367, 11.796], [-1.18, 1.946, 11.834], [-9.858, 6.461, 11.826], [-7.445, 1.784, 11.824], [-12.532, 0.444, 12.066], [-4.228, 1.938, 12.351], [-3.705, 5.214, 12.628], [-8.234, 5.027, 14.018], [-0.156, 5.401, 14.39], [-10.967, 1.801, 14.336], [-0.116, 2.097, 14.99], [-7.879, 2.143, 14.951], [-3.097, 1.74, 15.118], [-11.077, 5.029, 15.236], [-5.559, 6.227, 15.261], [-2.927, 5.148, 15.531], [-5.751, 3.586, 17.181], [-12.706, 3.48, 17.509], [-9.34, 3.474, 17.468], [-0.739, 0.295, 17.625], [-7.566, 0.295, 17.489], [-11.119, 0.267, 17.718], [-2.25, 3.57, 17.94], [-4.176, 0.271, 18.025], [-5.932, 1.637, 20.545], [-4.012, 4.749, 20.543], [-9.231, 1.372, 20.293], [-7.402, 4.837, 20.178], [-12.763, 1.552, 20.357], [-10.901, 4.675, 20.31], [-2.288, 1.436, 20.499], [-0.424, 4.854, 20.407]]}}], "notes_on_the_results": {"notes": ["in cells 1 and 2 the two interfaces together are rich in the semiconductor's anions, as the search could choose among a face's endings and add atoms; a real contact with fewer to draw on could have another barrier", "at electron barriers under 0.12 eV the Fermi level is inside r²SCAN's own conduction band, whose electrons may hold the barrier up", "in all of its cells the two crystals have mixed, so the interface isn't abrupt: the barrier there is that of the mixed layer found, and not of the contact's own crystal and face, and the interface energy includes the heat of that reaction, as far as this thin cell and short search let it go", "the search could add or remove atoms at the chemical potentials given, as if from a reservoir, and the interface energy includes what that gained; had the two crystals been their only source, with pure elements left over, the same cells would give −1.70 J/m², or less if those elements reacted in turn", "in cell 1 the thin contact has sheared, changed its structure or lost its order, as most atoms in its middle have left its crystal's sites, and the interface energy includes what that gained", "the learned potential has this contact's own cell up to 4% from r²SCAN's, so its choice of cells, and the strain energy that the interface energy rests on, are less sure", "the calculated gap is 0.2 to 0.4 eV narrower than the measured one"]}, "run_times": ["structure search with the learned potential PET-MAD, 4 runs (79 to 118 atoms): 443 to 707 s each on 16 vCPUs (AMD EPYC).", "r²SCAN relaxation in our DFT code, 2 runs (79 to 118 atoms): 133 to 457 s each on 16 vCPUs (AMD EPYC).", "r²SCAN single point in our DFT code (79 atoms): 574 s on 16 vCPUs (AMD EPYC).", "r²SCAN single point in our DFT code (118 atoms): 245 s on 16 vCPUs (Intel Xeon)."]}